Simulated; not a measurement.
{"formula": "Ta2NiS5", "space_group": "Cmcm", "property": "Seebeck coefficient against doping and temperature", "of": {"carriers": "electrons"}, "method": {"name": "Boltzmann equation at a constant relaxation time, on r²SCAN's bands with spin–orbit coupling and without rVV10", "program": "The DFT code and BoltzTraP2 26.3.1", "known_error": "In our tests on six undoped semimetals at 300 K, it had the wrong sign in four, and missed the measured coefficients by 9 to 177 μV/K. In later tests with the DFT code on ScAs and WSi₂, whose bands overlap by over 1 eV, it had the right signs, and missed their small coefficients by up to 7 μV/K. In our tests on 18 doped crystals with gaps under 1 eV in r²SCAN, it missed 76 measured coefficients by 24 μV/K in the median, and nine in ten by under 100. Our checks add no k-points between the lines that a note describes, so a value can occasionally be off by several times what they show, above all where many bands cross near an edge, as in a supercell."}, "notes": ["Each mass is that of one parabolic band with as many electrons and the same conductivity or Seebeck coefficient. Those are of the electrons alone, and count the undoped crystal's own among them.", "While one sign of carrier conducts, the coefficient depends on how the relaxation time changes with energy, and not on its length. The second set of values has scattering in proportion to the density of states, which in doped crystals missed measurements by more, nearly always falling short, and sometimes had the wrong sign.", "Doping only moves the Fermi level in the static crystal's bands, which is crude at 10²¹ per cm³. Phonon drag and polarons are left out, and whether the crystal can be so doped or so heated isn't calculated."], "caution": "Some of these results are doubtful; see the notes after them.", "values": {"net_doping_per_cm3": [1e+18, 1e+19, 1e+20, 1e+21], "seebeck_coefficient_microvolt_per_K": {"300 K": [-5, -14, -81, -44], "600 K": [-13, -16, -43, -81], "900 K": [-30, -32, -46, -98]}, "seebeck_coefficient_with_scattering_by_density_of_states_microvolt_per_K": {"300 K": [75, 71, 10, -51], "600 K": [41, 39, 20, -71], "900 K": [10, 9, -1, -70]}, "seebeck_coefficient_by_axis_microvolt_per_K": {"a": {"300 K": [-29, -37, -99, -46], "600 K": [-41, -43, -68, -84], "900 K": [-59, -60, -74, -104]}, "b": {"300 K": [-163, -165, -162, -10], "600 K": [-150, -150, -148, -73], "900 K": [-85, -87, -103, -112]}, "c": {"300 K": [150, 150, 128, 6], "600 K": [149, 150, 154, 43], "900 K": [139, 139, 145, 99]}}, "conductivity_over_relaxation_time_1e18_per_ohm_m_s": {"300 K": [5.6, 5.6, 6.3, 28], "600 K": [11, 11, 12, 27], "900 K": [16, 16, 17, 29]}, "conductivity_over_relaxation_time_by_axis_1e18_per_ohm_m_s": {"a": {"300 K": [14, 14, 17, 80], "600 K": [29, 29, 31, 79], "900 K": [41, 41, 43, 83]}, "b": {"300 K": [0.16, 0.17, 0.25, 1.1], "600 K": [0.28, 0.29, 0.35, 1.0], "900 K": [0.43, 0.43, 0.47, 1.1]}, "c": {"300 K": [2.3, 2.2, 1.6, 1.7], "600 K": [5.1, 5.0, 4.1, 1.8], "900 K": [7.1, 7.0, 6.2, 2.7]}}, "undoped_seebeck_coefficient_microvolt_per_K": {"300 K": -5, "600 K": -13, "900 K": -30}, "undoped_seebeck_coefficient_with_scattering_by_density_of_states_microvolt_per_K": {"300 K": 75, "600 K": 41, "900 K": 10}, "undoped_seebeck_coefficient_by_axis_microvolt_per_K": {"a": {"300 K": -28, "600 K": -40, "900 K": -59}, "b": {"300 K": -163, "600 K": -150, "900 K": -84}, "c": {"300 K": 150, "600 K": 149, "900 K": 139}}, "undoped_conductivity_over_relaxation_time_1e18_per_ohm_m_s": {"300 K": 5.6, "600 K": 11, "900 K": 16}, "undoped_conductivity_over_relaxation_time_by_axis_1e18_per_ohm_m_s": {"a": {"300 K": 14, "600 K": 29, "900 K": 41}, "b": {"300 K": 0.16, "600 K": 0.28, "900 K": 0.43}, "c": {"300 K": 2.3, "600 K": 5.1, "900 K": 7.1}}, "undoped_carriers_of_each_sign_per_cm3": {"300 K": 7.2e+19, "600 K": 1.7e+20, "900 K": 2.8e+20}, "fermi_level_above_the_conduction_band_bottom_eV": {"300 K": [-0.02, -0.02, 0.0, 0.12], "600 K": [-0.04, -0.04, -0.02, 0.12], "900 K": [-0.05, -0.05, -0.03, 0.11]}, "conductivity_mass_in_electron_masses": {"300 K": [0.88, 0.88, 0.88, 1.0], "600 K": [0.96, 0.96, 0.96, 1.1], "900 K": [1.0, 1.0, 1.0, 1.1]}, "seebeck_mass_in_electron_masses": {"300 K": [2.8, 2.8, 2.7, 1.5], "600 K": [2.1, 2.1, 2.0, 1.6], "900 K": [1.8, 1.8, 1.8, 1.6]}, "highest_power_factor_over_relaxation_time_1e10_W_per_m_K2_s": {"300 K": 13, "600 K": 18, "900 K": 28}, "doping_at_that_power_factor_per_cm3": {"300 K": 4e+20, "600 K": 8e+20, "900 K": 1e+21}, "seebeck_coefficient_at_that_power_factor_microvolt_per_K": {"300 K": -102, "600 K": -88, "900 K": -98}, "gap_of_these_bands_eV": 0.01}, "structure": {"cell": {"a": 3.415, "b": 12.221, "c": 15.107}, "sites": [["Ni", "4c", 0, 0.2003, 0.25], ["Ta", "8f", 0, 0.2777, 0.6092], ["S", "4c", 0, 0.8196, 0.25], ["S", "8f", 0, 0.0862, 0.1368], ["S", "8f", 0, 0.3512, 0.0493]], "relaxed_in": "r²SCAN+rVV10", "starting_structure": "a calculated one from the Materials Project"}, "ground_state": {"method": "r²SCAN+rVV10", "program": "dft", "energy_above_hull_meV_per_atom": 1, "magnetic_order": "none"}, "notes_on_the_results": {"notes": ["The undoped crystal's own electrons and holes change the coefficient by 10 μV/K or more up to 10²⁰ per cm³ at 300 K, up to 10²⁰ at 600 K and up to 10²¹ at 900 K, and the second set's often at heavier doping and lower temperature too. Those values hang on the gap, and on giving electrons and holes the same relaxation time. r²SCAN usually makes a gap too narrow. HSE06 gives these bands a gap of 0.46 eV.", "The bands have a gap of 0.01 eV, against a gap or overlap of under 0.05 eV without spin–orbit coupling. A narrow gap or an overlap can change much with the method, and these results with it.", "The sums count the calculated bands' states within 1.2 eV of the band edges, with BoltzTraP2's limit on the Fermi function's argument (fd._FD_XMAX) set to 60. For the second set, our script finds the mean squared velocity at each energy in bins of 0.005 meV, on up to eight randomly shifted k-meshes.", "BoltzTraP2 interpolated the bands from 357 k-points that symmetry leaves distinct, and misses further points near the edges by about 1 meV. The crystal's lattice planes lie up to 15.1 Å apart, so each k-point near a band edge was put on a line of 12 across the zone, at right angles to those planes. As a check, the sums were repeated with lines of half as many, and with a Fourier series that is smoother from one line to the next, and on a coarser mesh of the interpolated bands, each time with other random shifts. That changes the given tables of Seebeck coefficients and conductivities by 3% or less, with a coefficient's size taken as at least 86 μV/K and at most 500.", "If the real crystal has a gap, even HSE06 may leave it too narrow or closed, since the structure was relaxed without one, which can move the bonds that set it.", "The undoped values hang on the gap, and the coefficient above all on the assumption that electrons and holes have the same relaxation time. At 300, 600 and 900 K the two sets disagree even in its sign, so the bands alone don't settle it.", "The values without an axis are for grains of all orientations side by side. It can conduct under 5% as well along b and along c as it does at best, so the coefficient there is of little use, and a few carriers of the other sign can set it.", "The highest power factor is sought among the dopings of 10¹⁷ to 10²¹ per cm³ that give the coefficient the carriers' own sign, and leave the Fermi level within 0.5 eV of the gap. At 900 K it is still rising at one of those limits. At 600 and 900 K its coefficient is under 100 μV/K in size, so the carriers' own conduction of heat would leave a poor thermoelectric.", "The remaining notes are on the crystal's structure and ground state.", "The ground state's bands, in r²SCAN+rVV10, touch or overlap only slightly, and that functional can close a real gap."]}, "run_times": {"this_property": ["r²SCAN single point (16 atoms, 40 k-points): 14 s on 4 vCPUs (AMD EPYC).", "r²SCAN single point (16 atoms, 300 k-points): 10 s on 16 vCPUs (AMD EPYC).", "r²SCAN single point with band energies, 3 runs (16 atoms, 160 k-points): from 10 s (bands at 15 k-points) to 31 s (bands at 429 k-points) on 16 vCPUs (AMD EPYC), summing to 63 s.", "r²SCAN+SOC single point with band energies, 4 runs (16 atoms, 192 k-points): from 33 s (bands at 36 k-points) to 4.5 min (bands at 232 k-points) on 16 vCPUs, summing to 6.7 min.", "BoltzTraP2, band interpolation and Boltzmann transport, 4 runs (16 atoms, 13 bands): from 12 s (267 irreducible k-points) to 28 s (357 irreducible k-points) on 4 vCPUs (AMD EPYC), summing to 69 s.", "Together these used 2.2 vCPU-hours."]}}